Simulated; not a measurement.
{"property": "binding energies and charge levels of a defect pair", "host": "wurtzite AlN", "formula": "AlN", "space_group": "P6_3mc", "defect": "O on a site of N next to Si on a site of Al", "symbol": "O_N–Si_Al", "method": "The defects' values and the gaps are calculated by DFT, and not measured. The main ones are the hybrid HSE06's, with PBE0's and r²SCAN's beside them where those were obtained. The program is the DFT code, a plane-wave PAW code, at 420 eV, with one mean-value k-point in each supercell. In every functional the cell is held at r²SCAN's lattice, and the host's sites and the distances between them are r²SCAN's. At each charge r²SCAN relaxed many starts in the small cell (sites, bonds made or broken, spins and random moves), and the best of those in the main cell. HSE06 then relaxed the best few at the charges that might be stable, with further starts where a carrier might settle on one atom. PBE0, whose gap is wider, relaxed HSE06's lowest states again. Charged cells have Kumagai and Oba's correction (Phys. Rev. B 89, 195205), by our own code, with the static permittivity. Band edges are the perfect crystal's in the same functional, a hybrid's from a coarse mesh plus r²SCAN's change to a fine one, and they aren't shifted to the measured gap. As a check of the size, r²SCAN's lowest structures were relaxed again in the large cell. There is no spin–orbit coupling, dispersion term or vibrational energy. Each run's spin is collinear and fixed. Open shells with no net spin were tried only on dangling bonds in a covalent crystal, or where some moments had turned over by themselves. Holes on separate anions were mostly tried only with parallel spins, so their net spin is undecided.", "known_error": "Against 60 measured levels of pairs, most of them in Si and none a deep one in an oxide, this method's HSE06 missed by 0.09 eV on average and by at most 0.42, so close levels or spins may be in the wrong order, and 14 of the 60 came out metastable or at or beyond a band's edge. Against 18 measured binding energies HSE06 missed by 0.21 eV on average and by at most 0.74, nearly always binding too strongly. Other functionals' values weren't checked against measurements. Levels in wide-gap oxides and nitrides are probably less sure, since they move with the share of exact exchange. The large cell moved about 95% of r²SCAN's levels and bindings by 0.09 eV or less, though it tends to move a layered host's further. Searching 61 defects again, with three times the random moves, found a lower state in HSE06 for 5 of them, by 0.2 to 0.5 eV, and at 7 of 183 stable charges.", "definitions": "The two parts are nearest neighbours of their kinds of site, and an interstitial lies beside its partner or on an atom beside it. A binding energy is the separate parts' energy less the pair's, so it's positive where they attract. At a fixed charge the parts share it in the cheapest way that their counted states allow, which may leave a hole (h⁺) or an electron (e⁻) to the crystal. At a given Fermi level each has its own stable charge, and electrons come and go at that level. A neutral defect is the lowest of its neutral state and its charged ones with their carriers given to the crystal, at the band's edge or self-trapped. Each charge has the lowest sites, shape and spin that were found for it, so a level may join states on unlike sites. Levels are thermodynamic. Stable charges, structures and unlabelled values are HSE06's. A level at or just beyond an edge is of a localised state, and may lie inside the real gap, above all where HSE06's is too narrow. Another functional's values are for the same charges, from its own valence band, and may lie outside its own gap. They're left out where no such state was obtained in it, or its lowest isn't counted. A state isn't counted if a carrier has over 30% of its weight spread on the far half of the atoms, so shallow, hydrogen-like levels are missing, and such a donor or acceptor shows as charged across the gap. Nor is one in which the host breaks down at an extreme charge, by joining its anions with more holes than the parts bring or by further atoms leaving their sites, though most that have a milder charge's shape do count, as do most pairs with v_O at +2. Such states weren't searched in full. A state's energy is its cell's less the perfect cell's, with its electrons exchanged at the valence band's top and no reservoir for its atoms. Its nearest atoms are in Å from its middle. An atom's moment is the spin in its share of the cell, which can be a neighbour's dangling bond's. A small v is a vacancy.", "notes_with_values_in_HSE06_unless_they_name_another_method": [], "band_gap_eV": {"HSE06": 5.6, "PBE0": 6.32, "r2SCAN": 4.88}, "binding_energies": {"at_fixed_charge": [{"reaction": "O_N(+1) + Si_Al(+1) → O_N–Si_Al(+2)", "binding_eV": {"HSE06": -1.11, "PBE0": -1.11, "r2SCAN": -1.11, "r2SCAN_in_the_large_cell": -1.1}}, {"reaction": "O_N(-1) + Si_Al(+1) → O_N–Si_Al(0)", "binding_eV": {"HSE06": 1.53, "PBE0": 1.53, "r2SCAN": 1.58, "r2SCAN_in_the_large_cell": 1.57}}, {"reaction": "O_N(-1) + Si_Al(+1) + e⁻ → O_N–Si_Al(-1)", "binding_eV": {"HSE06": 1.56}}], "by_fermi_level_in_HSE06": [{"fermi_level": "the valence band's top", "reaction": "O_N(+1) + Si_Al(+1) → O_N–Si_Al(+2)", "binding_eV": {"HSE06": -1.11}}, {"fermi_level": "mid-gap", "reaction": "O_N(+1) + Si_Al(+1) → O_N–Si_Al(+2)", "binding_eV": {"HSE06": -1.11}}, {"fermi_level": "the conduction band's bottom", "reaction": "O_N(-1) + Si_Al(-1) → O_N–Si_Al(-1) + e⁻", "binding_eV": {"HSE06": 1.44}}], "between_neutral_defects_in_HSE06": {"binding_eV": {"HSE06": 2.16}, "with_their_carriers_in_the_crystal": ["Si_Al(+1)"]}, "further_apart_in_r2SCAN": {"charge": 2, "about": "Some pairings beyond nearest neighbours, on the nearest pair's kinds of site, each relaxed once at its spin, with no search. A negative energy means that it's bound more strongly.", "pairings": [{"sites_apart_Å": 3.08, "energy_above_the_nearest_pair_eV": {"r2SCAN": -0.64}}, {"sites_apart_Å": 3.64, "energy_above_the_nearest_pair_eV": {"r2SCAN": -0.67}}, {"sites_apart_Å": 4.37, "energy_above_the_nearest_pair_eV": {"r2SCAN": -0.72}}, {"sites_apart_Å": 4.37, "energy_above_the_nearest_pair_eV": {"r2SCAN": -0.69}}]}}, "stable_charges_in_HSE06": [2, 0, -1], "charge_transition_levels": [{"transition": "(+2/0)", "above_valence_band_eV": {"HSE06": 3.82, "PBE0": 4.2, "r2SCAN": 3.27, "r2SCAN_in_the_large_cell": 3.28}, "below_conduction_band_in_HSE06_eV": 1.78}, {"transition": "(0/-1)", "above_valence_band_eV": {"HSE06": 5.57, "PBE0": 5.96, "r2SCAN": 4.93, "r2SCAN_in_the_large_cell": 4.93}, "below_conduction_band_in_HSE06_eV": 0.03}], "levels_of_metastable_charges_between": [{"transition": "(+2/+1)", "above_valence_band_eV": {"HSE06": 4.01, "r2SCAN": 3.36}, "below_conduction_band_in_HSE06_eV": 1.59}, {"transition": "(+1/0)", "above_valence_band_eV": {"HSE06": 3.63, "r2SCAN": 3.17}, "below_conduction_band_in_HSE06_eV": 1.97}], "levels_at_or_just_beyond_an_edge_in_HSE06": [{"transition": "(-1/-2)", "above_valence_band_eV": {"HSE06": 5.69, "PBE0": 6.07, "r2SCAN": 5.17, "r2SCAN_in_the_large_cell": 5.14}, "below_conduction_band_in_HSE06_eV": -0.1, "below_conduction_band_in_PBE0_eV": 0.25}], "parts_alone": {"O_N": {"stable_charges_in_HSE06": [1, -1], "charge_transition_levels": [{"transition": "(+1/-1)", "above_valence_band_eV": {"HSE06": 5.14, "PBE0": 5.52, "r2SCAN": 4.61, "r2SCAN_in_the_large_cell": 4.62}, "below_conduction_band_in_HSE06_eV": 0.46}], "levels_of_metastable_charges_between": [{"transition": "(+1/0)", "above_valence_band_eV": {"HSE06": 5.31, "PBE0": 5.69, "r2SCAN": 4.69, "r2SCAN_in_the_large_cell": 4.69}, "below_conduction_band_in_HSE06_eV": 0.29}, {"transition": "(0/-1)", "above_valence_band_eV": {"HSE06": 4.97, "PBE0": 5.35, "r2SCAN": 4.53, "r2SCAN_in_the_large_cell": 4.54}, "below_conduction_band_in_HSE06_eV": 0.62}]}, "Si_Al": {"stable_charges_in_HSE06": [1, -1], "charge_transition_levels": [{"transition": "(+1/-1)", "above_valence_band_eV": {"HSE06": 5.54, "PBE0": 5.92, "r2SCAN": 4.95, "r2SCAN_in_the_large_cell": 4.95}, "below_conduction_band_in_HSE06_eV": 0.06}], "levels_of_metastable_charges_between": [{"transition": "(0/-1)", "above_valence_band_eV": {"HSE06": 5.4, "PBE0": 5.77, "r2SCAN": 4.88, "r2SCAN_in_the_large_cell": 4.88}, "below_conduction_band_in_HSE06_eV": 0.2}]}}, "states": [{"method": "HSE06", "charge": 2, "stable_for_fermi_levels_eV": [0.0, 3.82], "net_spin_μB": 0, "structure": "One O lies on a 4-fold site of N, with 1 Si at 1.83 Å and 3 Al at 2.03 Å. One Si lies on a 4-fold site of Al, with 3 N at 1.74 Å and 1 O at 1.83 Å. Those two atoms are 1.83 Å apart.", "energy_eV": {"HSE06": -285.2}, "of_which_Kumagai_Oba_correction_eV": 0.844, "nearest_atoms": ["O 0.00 0.00 0.92", "Si 0.00 0.00 -0.92", "N 0.00 -1.68 -1.38", "N 1.45 0.84 -1.38", "N -1.45 0.84 -1.38", "Al 0.00 -1.88 1.67", "Al 1.63 0.94 1.67", "Al -1.63 0.94 1.67"], "next_state_found": {"method": "HSE06", "higher_by_eV": {"HSE06": 0.02}, "net_spin_μB": 0, "structure": "One O lies on a 4-fold site of N, with 1 Si at 1.81 Å and 3 Al at 2.04 to 2.08 Å. One Si lies on a 4-fold site of Al, with 3 N at 1.74 to 1.75 Å and 1 O at 1.81 Å. Those two atoms are 1.81 Å apart."}}, {"method": "HSE06", "charge": 1, "stable_for_fermi_levels_eV": null, "net_spin_μB": 1, "structure": "One O lies 0.52 Å from a 4-fold site of N, with 3 Al at 1.82 Å. One Si lies on a 4-fold site of Al, with 3 N at 1.78 Å. Those two atoms are 2.60 Å apart. Its largest moments, in μB, are 0.50 on Si and 0.16 on O.", "energy_eV": {"HSE06": -281.19}, "of_which_Kumagai_Oba_correction_eV": 0.216}, {"method": "HSE06", "charge": 0, "stable_for_fermi_levels_eV": [3.82, 5.57], "net_spin_μB": 0, "structure": "One O lies 0.87 Å from a 4-fold site of N, with 3 Al at 1.77 to 1.81 Å. One Si lies on a 4-fold site of Al, with 3 N at 1.83 to 1.86 Å. Those two atoms are 2.80 Å apart.", "energy_eV": {"HSE06": -277.558}, "of_which_Kumagai_Oba_correction_eV": 0, "nearest_atoms": ["O 1.10 -0.65 -0.57", "Si -1.10 0.65 0.57", "Al 0.54 -0.31 -2.21", "Al 0.50 -2.06 0.38", "Al 2.00 0.59 0.38", "N -1.24 0.72 2.39", "N -1.18 2.38 -0.10", "N -2.62 -0.17 -0.10", "N 2.04 -3.03 -0.15", "N 3.63 -0.25 -0.15"], "next_state_found": {"method": "HSE06", "higher_by_eV": {"HSE06": 0.08}, "net_spin_μB": 0, "structure": "One Si lies on a 4-fold site of Al, with 3 N at 1.84 to 1.85 Å. One O lies 0.94 Å from a 4-fold site of N, with 4 Al at 1.83 to 2.04 Å. Those two atoms are 2.84 Å apart."}}, {"method": "HSE06", "charge": -1, "stable_for_fermi_levels_eV": [5.57, 5.6], "net_spin_μB": 1, "structure": "One O lies 0.93 Å from a 4-fold site of N, with 3 Al at 1.75 to 1.82 Å. One Si lies on a 4-fold site of Al, with 3 N at 1.83 to 1.96 Å. Those two atoms are 2.73 Å apart. Its largest moments, in μB, are 0.26 on Si, 0.12 on Al and 0.12 on Al.", "energy_eV": {"HSE06": -271.985}, "of_which_Kumagai_Oba_correction_eV": 0.183, "nearest_atoms": ["O 1.05 -0.61 -0.63", "Si -1.05 0.61 0.63", "Al 0.45 -0.26 -2.24", "Al 0.31 -1.91 0.42", "Al 1.80 0.68 0.42", "N -1.30 0.75 2.44", "N -2.71 -0.11 -0.11", "N -1.27 2.41 -0.11", "N 3.51 -0.18 -0.11", "N 1.91 -2.96 -0.11"], "next_state_found": {"method": "HSE06", "higher_by_eV": {"HSE06": 0.04}, "net_spin_μB": 1, "structure": "One O lies 0.93 Å from a 4-fold site of N, with 3 Al at 1.75 to 1.82 Å. One Si lies on a 4-fold site of Al, with 3 N at 1.83 to 1.96 Å. Those two atoms are 2.72 Å apart. Its largest moments, in μB, are 0.26 on Si, 0.12 on Al and 0.12 on Al."}}, {"method": "HSE06", "charge": -2, "stable_for_fermi_levels_eV": null, "net_spin_μB": 0, "structure": "One O lies 0.95 Å from a 4-fold site of N, with 3 Al at 1.75 to 1.86 Å. One Si lies 0.52 Å from a 4-fold site of Al, with 2 N at 1.85 to 1.93 Å and 1 Al at 2.54 Å. Those two atoms are 2.61 Å apart.", "energy_eV": {"HSE06": -266.291}, "of_which_Kumagai_Oba_correction_eV": 0.742}, {"method": "HSE06", "charge": -3, "stable_for_fermi_levels_eV": null, "net_spin_μB": 1, "structure": "One Si lies 0.51 Å from a 4-fold site of Al, with 2 N at 1.98 to 2.02 Å and 1 Al at 2.43 Å. One O lies between the sites, with 3 Al at 1.80 to 1.88 Å. A 4-fold site of N is empty, 1.43 Å from the Si and 1.19 Å from the O. Those two atoms are 2.61 Å apart. Of the host's other atoms, these have drawn together: N–Al from 3.08 to 2.12 Å. Its largest moments, in μB, are 0.27 on Si, 0.12 on Al and 0.10 on Al.", "energy_eV": {"HSE06": -260.243}, "of_which_Kumagai_Oba_correction_eV": 1.64}, {"method": "HSE06", "charge": -4, "stable_for_fermi_levels_eV": null, "net_spin_μB": 0, "structure": "One Si lies 0.73 Å from a 4-fold site of Al, with 1 N at 1.95 Å, 2 Al at 2.38 to 2.41 Å and 1 O at 2.49 Å. One O lies between the sites, with 3 Al at 1.79 to 1.88 Å. A 4-fold site of N is empty, 1.27 Å from the Si and 1.24 Å from the O. Those two atoms are 2.49 Å apart. Of the host's other atoms, these have drawn together: N–Al from 3.08 to 2.12 Å.", "energy_eV": {"HSE06": -254.26}, "of_which_Kumagai_Oba_correction_eV": 2.935}], "search": {"charges_tried": [-4, -3, -2, -1, 0, 1, 2, 3, 4], "r2SCAN_relaxations_in_the_small_cell": 392, "r2SCAN_relaxations_in_the_main_cell": 57, "HSE06_relaxations": 24}, "host_crystal": {"lattice": "relaxed in r²SCAN", "primitive_cell_Å": ["3.1066 0.0000 0.0000", "-1.5533 2.6904 0.0000", "0.0000 0.0000 4.9785"], "atoms_Å": ["Al 0.0000 1.7936 0.0010", "Al 1.5533 0.8968 2.4902", "N 0.0000 1.7936 1.9008", "N 1.5533 0.8968 4.3900"], "static_permittivity_in_r2SCAN_xx_yy_zz": [7.7, 7.7, 9.1], "supercells": {"small": {"atoms": 72, "nearest_image_Å": 9.6}, "main": {"atoms": 160, "nearest_image_Å": 12.4, "matrix": [[-4, 0, 0], [1, -2, 2], [2, 5, 0]], "k_point": [0.188, 0.145, 0.25]}, "large": {"atoms": 320, "nearest_image_Å": 15.9}}}, "run_times": ["search of many r²SCAN relaxations, four at a time, in the small cell, 13 runs (72 atoms): 238 to 707 s each on 16 vCPUs (AMD EPYC, Intel Xeon).", "r²SCAN relaxation, in the main cell, 64 runs: 26 to 145 s each on 8 vCPUs (AMD EPYC, Intel Xeon).", "HSE06 band edges, in the primitive cell (4 atoms): 8 s on 32 vCPUs (AMD EPYC).", "r²SCAN band edges, in the primitive cell, 2 runs (4 atoms): 6 to 10 s each on 32 vCPUs (AMD EPYC).", "HSE06 relaxation, in the main cell, 25 runs: 5 to 10 s each on one H100.", "r²SCAN relaxation, in the large cell: 29 s on 32 vCPUs (AMD EPYC).", "r²SCAN relaxation, in the large cell, 4 runs: 4 to 7 s each on one H100.", "PBE0 relaxation, in the main cell, 5 runs: 4 to 6 s each on one H100.", "PBE0 band edges, in the primitive cell (4 atoms): 9 s on 32 vCPUs (AMD EPYC)."]}